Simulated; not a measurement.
{"material": "amorphous La₇₄Al₁₅Zr₆Hf₅ oxide", "nominal_atomic_percent": {"Al": 5.87, "Hf": 1.96, "La": 28.96, "O": 60.86, "Zr": 2.35}, "how_its_cells_were_made": "The learned potential PET-MAD-S 1.6 cooled 6 melts of about 99 atoms (starting temperature 3500 to 4400 K) at 76 to 97 K/ps, with its pressure corrected to DFT's, to 45% of their starting temperature, and then to 300 K in a few ps. VASP, in r²SCAN+rVV10 without spin, then relaxed each glass's atoms and volume at 0 K. Springs kept the hot anions from pairing. So fast a quench leaves more disorder than a real glass has, and the composition may really crystallise or unmix.", "cells": 6, "density": {"method": "The volume that VASP's r²SCAN+rVV10 gave after the learned potential's quench.", "known_error": "It was 4% from the measured density (root mean square) in 45 oxide glasses and dense films.", "g_per_cm3": 6.05}, "thermal_conductivity": {"method": "Calculated by the harmonic theory of Allen and Feldman, in r²SCAN+rVV10 without spin, by our plane-wave PAW DFT code. That relaxed each cell's atoms again at its volume, to 0.003 eV/Å, and found its force constants by perturbation theory, at 500 eV and Γ. They were interpolated to 4×4×4 wavevectors, with the long-ranged forces of the Born charges. A mode's diffusivity sums its couplings to the others by the heat flux, and we gave that sum's delta function a Gaussian's standard deviation of 0.83 to 0.94 meV, which is four spacings of the lower half of the modes. The modes have Bose–Einstein statistics, and the structure is frozen at every temperature. Anharmonicity, the long free paths of sound waves, any electrons' heat and a film's interfaces are left out.", "known_error": "It usually reads low, and it failed its check on films. For about 55 bulk oxide glasses at room temperature, it gave a median 0.8 of the measured value, and 0.65 to 1.1 for eight in ten. About a quarter of those were measured as diffusivities, which we multiplied by our own heat capacities. For 19 oxide and nitride films the median was 0.8 too, but that range was 0.5 to 1.6, and it predicted the changes between one laboratory's films no better than assuming none. In–Zn and In–Ga–Zn oxides read 0.45 to 0.75, and no oxide of Hf or Zr could be checked. Other temperatures are nearly unchecked, and the cold values can be much lower still, as Si₃N₄'s was at 100 K.", "numerical_tests": "In tests on three to fourteen oxide cells each, other k-points, a higher cutoff or HSE06 moved the value at 300 K by under 2%. Twice the atoms moved Al₂O₃'s by 2%, and SiO₂'s by −1 ± 8%. VASP's force constants, with our own sum, agreed within 3% in two cells.", "cautions": ["Some of these results are doubtful; see the notes after them."], "at_300_k_w_per_m_k": 0.743, "its_standard_error_over_the_cells": 0.01, "by_cell_at_300_k_w_per_m_k": {"1": 0.739, "2": 0.784, "3": 0.734, "4": 0.772, "5": 0.706, "6": 0.72}, "thermal_diffusivity_at_300_k_mm2_per_s": 0.345, "by_temperature_w_per_m_k": {"100 K": 0.422, "150 K": 0.558, "200 K": 0.646, "250 K": 0.704, "300 K": 0.743, "400 K": 0.788, "500 K": 0.812, "600 K": 0.825}, "notes_on_the_results": {"cautions": ["In cell 6, the Bragg reflections are near or over our limit for a glass, so there may be some crystalline order.", "In cells 1, 2, 4 and 5, some interpolated modes away from Γ are imaginary, and are left out."]}}, "minimum_thermal_conductivity": {"method": "Cahill and Pohl's formula, for comparison, with the speeds of sound from Voigt's averages of VASP's r²SCAN+rVV10 elastic constants. For those a learned potential proposed how the ions follow a strain.", "known_error": "For about 75 oxides and nitrides, the value at 300 K was a median 1.0 times the measured one, and 0.7 to 1.6 for eight in ten. Such cells' Young's moduli average about a fifth under the measured ones, so the speeds are probably a tenth low.", "longitudinal_and_transverse_speeds_km_per_s": [4.63, 2.29], "at_300_k_w_per_m_k": 0.75, "at_high_temperature_w_per_m_k": 0.82}, "thermodynamics": {"method": "Our harmonic sums over the same r²SCAN+rVV10 modes of our DFT code, at constant volume.", "known_error": "They weren't checked against measurements. They leave out anharmonicity, expansion, the glass transition and the configurational entropy.", "heat_capacity_j_per_g_k": {"100 K": 0.174, "150 K": 0.247, "200 K": 0.297, "250 K": 0.332, "300 K": 0.356, "400 K": 0.386, "500 K": 0.402, "600 K": 0.412}, "vibrational_entropy_at_300_k_j_per_k_and_mole_of_atoms": 24.3, "zero_point_energy_mev_per_atom": 56.2}, "vibrations": {"method": "Our sums over the same harmonic r²SCAN+rVV10 modes and Allen–Feldman diffusivities of our DFT code, with the cells pooled. A participation ratio is 1 where all atoms share a mode's energy equally.", "known_error": "They weren't checked against measurements. In four cells of various glasses, VASP's wavenumbers agreed within about 5 cm⁻¹ (root mean square). So small a cell describes the lowest band poorly, and overstates a localised mode's participation ratio.", "columns": ["per cent of the modes", "their mean diffusivity in mm²/s", "per cent of the conductivity at 300 K", "their mean participation ratio at Γ", "per cent of the infrared intensity at Γ, by the Born charges of every cell"], "by_wavenumber_per_cm": {"0 to 50": [3.2, 0.721, 8.1, 0.21, 0.5], "50 to 100": [10.8, 0.485, 18.4, 0.25, 1.7], "100 to 150": [11.9, 0.405, 16.7, 0.3, 5.2], "150 to 200": [10.8, 0.316, 11.4, 0.39, 9.8], "200 to 250": [9.9, 0.26, 8.3, 0.4, 16.2], "250 to 300": [9.6, 0.295, 8.7, 0.37, 18.6], "300 to 350": [9.1, 0.309, 8.2, 0.35, 14.1], "350 to 400": [7.3, 0.314, 6.3, 0.33, 8.8], "400 to 450": [6.1, 0.297, 4.6, 0.33, 5.8], "450 to 500": [4.8, 0.304, 3.5, 0.31, 3.4], "500 to 550": [4.7, 0.309, 3.1, 0.29, 2.8], "550 to 600": [2.8, 0.296, 1.7, 0.23, 2.3], "600 to 650": [1.8, 0.094, 0.3, 0.1, 1.1], "650 to 700": [2.3, 0.089, 0.3, 0.09, 2.5], "700 to 750": [2.0, 0.073, 0.2, 0.07, 2.5], "750 to 800": [1.5, 0.087, 0.2, 0.07, 2.1], "800 to 850": [1.1, 0.07, 0.1, 0.05, 1.9], "850 to 900": [0.3, 0.024, 0.0, 0.03, 0.5]}}, "dielectric_response": {"method": "Perturbation theory in r²SCAN+rVV10 by our DFT code, on a shifted 2×2×2 mesh, with the ions' part from the harmonic modes at Γ. One soft mode can dominate that part in a cell, so these are medians over every cell.", "known_error": "These weren't themselves checked against measurements. In 356 oxide cells both constants were a median 2% above those of a method in VASP, whose static constant erred by about 25% against measured oxides. That one was 1.6 to 1.8 times too high for five of nine films with much La or Zr, and only 0.4 to 0.6 of the four highest measured constants, those of Nb₂O₅, SrTa₂O₆, LaLuO₃ and a bismuth borate.", "electronic_dielectric_constant": 4.14, "static_dielectric_constant": 26.6, "mean_born_charges_e": {"Al": 2.64, "Hf": 4.83, "La": 4.08, "O": -2.54, "Zr": 4.88}}, "run_times": ["r²SCAN+rVV10 relaxation, perturbation theory with a field and Allen–Feldman sums in our DFT code, 6 runs (97 to 102 atoms): 524 to 797 s each on 16 vCPUs (AMD EPYC)."]}